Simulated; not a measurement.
{"material": "A free film of α (corundum, R-3c) Al2O3 with (01-12) faces, 8 layers of cations thick, at its crystal's own lattice, with 3 × (H2O taken up) on each face of the cell", "series": ["A free film of α (corundum, R-3c) Al2O3 with (01-12) faces, 8 layers of cations thick, at its crystal's own lattice, with both faces ended alike. What changes is the ending.", "A free film of α (corundum, R-3c) Al2O3 with (01-12) faces, 8 layers of cations thick, at its crystal's own lattice, with n × (H2O taken up) on each face of the cell. What changes is the number n.", "A free film of a compound in the phase α (corundum, R-3c) with (01-12) faces, 8 layers of cations thick, at its crystal's own lattice, with 3 × (H2O taken up) on each face of the cell. What changes is the compound."], "method": "Plane-wave PAW DFT in VASP 6.6.1, with static nuclei and a 600 eV cutoff, on a neutral periodic film of Al16O30H12 with 14 Å of vacuum and a dipole correction. It was cut from the crystal's r²SCAN+rVV10 structure (indexed on a cell of 4.750, 4.750 and 12.963 Å at 90.0°, 90.0° and 120.0°), with a face of 4.750 × 5.118 Å at 90.0°. Energies are on a 3×3 k-mesh. Levels are on a 4×4 one with Γ, which can miss a band's edge, and so are HSE06's energies, as differences from r²SCAN+rVV10's. One-shot HSE06 is HSE06's energy and levels on r²SCAN+rVV10's orbitals, without self-consistency. There is no vibrational energy, substrate or electrode. The learned potential PET-MAD, with an electrostatic term of ours, relaxed 860 arrangements of a face on 2 cuts of the crystal, with the inside held, and then 64 whole films. It also relaxed 5 starts made from the forms that like films take at another thickness or strain, in a smaller cell or in a like compound. With steps from PET-MAD, r²SCAN+rVV10 relaxed 5 structures, and this is the lowest that keeps the phase. The others ended +0.12, +0.31, +0.31 and +0.33 eV from it. No larger cell was searched, and no other phase unless this film or a like one fell into it. Every atom was free, with no symmetry. The other functionals' values are single points on that structure and on its crystal's. By our own marks, a film keeps its phase if at most a twentieth of its middle layers' bonds break, as few are new, and as vectors they lie within 0.35 Å of the crystal's on average. A bond that moves by over 1.2 Å counts as broken.", "known_errors": ["r²SCAN+rVV10's adsorption energies of water, with no vibrations, against 10 heats measured on oxides' powders: 39% off on average (our mark is 25%), and 10 are too large in size; the changes between them are 59% off (mark 50%), and 26 of 33 go the right way. This missed our marks.", "r²SCAN+rVV10's adsorption energies of water and ammonia, with no vibrations, against 6 from thermal desorption off single faces of TiO2 and MgO: 24% off on average (our mark is 25%), and 5 are too large in size; the changes between them are 40% off (mark 50%), and 6 of 6 go the right way. This met our marks.", "r²SCAN+rVV10's surface energies with water, against 7 measured on powders: 62% off on average (our mark is 25%), and 0 are too large in size; the changes between them are 92% off (mark 50%), and 13 of 17 go the right way. This missed our marks.", "The crystals' ionisation energies in HSE06, one-shot or self-consistent, against 9 from photoemission on oxides and GaN: 7% off on average (our mark is 10%), and 3 are too large in size; the changes between them are 71% off (mark 50%), and 24 of 27 go the right way. This missed our marks.", "A search with twice the effort, from another seed, found a lower form, by over 0.02 J/m², in 3 of 34 films with an ending or moved ions that keep their phase. The largest gain was 0.09 J/m², or 8% of their mean surface energy.", "The records give the forms so found, but a film with no such start may have missed as much.", "With hydrogen on the faces, the levels depend on which of several nearly tied arrangements is lowest. In 33 of our first 94 watered films with several forms, those within 0.1 eV of each other differed by over 0.5 eV in the vacuum's step, and by up to 1.9 eV, or 30% of an ionisation energy.", "In PBEsol, Quantum ESPRESSO's energies for each area differ from VASP's by 1.1% on average, in 82 of our bare films.", "On average over the 27 of our bare Al2O3 films that had both, one-shot HSE06 differs from self-consistent HSE06 by 0.2% in the energy for each area, +0.06 eV (+0.8%) in the ionisation energy and -0.01 eV (-0.2%) in the gap."], "thickness_at_the_crystal's_density_nm": 1.39, "r²SCAN+rVV10_phase": "Of the 72 bonds that its middle has as cut, it has broken 0, and it has made 0 new. As vectors they lie 0.03 Å from the crystal's. The coordination there is 5.8. So it keeps its phase.", "energies": {"about": "The film's energy over that of its crystal and the gases, for the area of its two faces, so it's their mean. The cell takes up 6 H2O, as free molecules at 0 K.", "surface_energy_J_per_m2": {"r²SCAN+rVV10": -0.78, "r²SCAN": -0.716, "PBEsol": -0.805, "LDA": -1.413, "one-shot HSE06": -0.427}, "the_compound's_usual_phase": "α (corundum, R-3c)", "the_film's_energy_over_that_phase's_crystal_and_the_gases_meV_per_cation": {"r²SCAN+rVV10": -147.9, "r²SCAN": -135.7, "PBEsol": -152.8, "LDA": -267.9, "one-shot HSE06": -81.0}, "coverage": "12.34 × (H2O taken up) per nm²", "energy_of_the_change_from_the_bare_film_eV": {"for": "each (H2O taken up)", "r²SCAN+rVV10": -1.501, "r²SCAN": -1.35, "PBEsol": -1.335, "LDA": -1.743, "one-shot HSE06": -1.127, "methods_agree_on_the_sign": "yes"}}, "r²SCAN+rVV10_stress": {"about": "The film's stress beyond its crystal's, as the mean of its two faces. It's positive where a face would shrink, and x is along the cell's first axis.", "surface_stress_N_per_m": {"xx": -0.49, "yy": 0.61, "xy": -1.64}}, "levels_eV": {"the_top's_vacuum_over_the_bottom's": {"r²SCAN+rVV10": -0.01, "r²SCAN": -0.01, "PBEsol": -0.01, "LDA": -0.01}, "about_the_edges": "Against the vacuum beside each face. The film's own edges are its last filled and first empty levels, wherever in the film they lie. The crystal's edges are those of the bulk, placed by the mean potential at the middle layers' cations, so they leave out surface states and confinement.", "the_film's_own_edges": {"r²SCAN+rVV10": {"top": {"ionisation_energy": 6.1, "electron_affinity": 0.83}, "bottom": {"ionisation_energy": 6.11, "electron_affinity": 0.83}, "gap": 5.27}, "one-shot HSE06": {"top": {"ionisation_energy": 6.93, "electron_affinity": 0.81}, "bottom": {"ionisation_energy": 6.93, "electron_affinity": 0.82}, "gap": 6.11}}, "the_crystal's_edges": {"r²SCAN+rVV10": {"top": {"ionisation_energy": 6.19, "electron_affinity": -1.0}, "bottom": {"ionisation_energy": 6.2, "electron_affinity": -0.99}, "gap": 7.19}, "one-shot HSE06": {"top": {"ionisation_energy": 7.0, "electron_affinity": -1.14}, "bottom": {"ionisation_energy": 7.01, "electron_affinity": -1.13}, "gap": 8.14}}, "change_in_the_crystal's_ionisation_energy_from_the_bare_film_as_the_faces'_mean": {"r²SCAN+rVV10": -1.1, "one-shot HSE06": -1.1, "methods_agree_on_the_sign": "yes"}}, "r²SCAN+rVV10_structure": {"about": "Coordinations are Hoppe's effective ones, with their weighted bond lengths. An anion's charge is Bader's, with its hydrogens'. A face's anions are those down to 1.2 Å under its outer layer of cations.", "space_group_within_0.05_A": "P-1", "its_cut_leaves_two_like_faces": true, "the_crystal": {"coordination": 5.8, "bond_A": 1.899, "bader_charge_e": 2.52, "anions": ["6 O on 4 cations at 1.91 Å, -1.68 e"]}, "layers_of_cations_from_the_top": {"coordination": [5.9, 5.9, 5.8, 5.8, 5.8, 5.8, 5.9, 5.9], "bond_A": [1.912, 1.898, 1.899, 1.899, 1.899, 1.899, 1.898, 1.912], "bader_charge_e": [2.53, 2.52, 2.52, 2.52, 2.52, 2.52, 2.52, 2.53]}, "spacings_between_them_A": [2.19, 1.385, 2.066, 1.413, 2.066, 1.385, 2.19], "their_changes_from_the_crystal's_percent": [6.4, -2.1, 0.4, -0.2, 0.4, -2.1, 6.4], "each_face's_anions_and_any_foreign_ones_inside": {"top": ["1 O on 3 cations at 1.87 Å, -1.63 e", "1 OH on 1 cation at 1.91 Å, -0.80 e", "2 OH on 2 cations at 1.89 Å, -0.84 e", "1 OH on 3 cations at 1.93 Å, -0.89 e", "1 OH2 on 1 cation at 1.98 Å, -0.05 e"], "bottom": ["1 O on 3 cations at 1.87 Å, -1.63 e", "1 OH on 1 cation at 1.91 Å, -0.80 e", "2 OH on 2 cations at 1.89 Å, -0.84 e", "1 OH on 3 cations at 1.93 Å, -0.89 e", "1 OH2 on 1 cation at 1.98 Å, -0.05 e"]}, "cell_A": [[4.75, 0.0, 0.0], [0.0, 5.118, 0.0], [0.0, 0.0, 31.6]], "fractional_positions": {"H": "0.5088 0.6019 0.7791; 0.7234 0.2116 0.7635; 0.7632 0.8935 0.7619; 0.0959 0.4537 0.7479; 0.4609 0.0535 0.7094; 0.9671 0.6390 0.7000; 0.5318 0.9591 0.3000; 0.0380 0.5446 0.2906; 0.4029 0.1444 0.2521; 0.7357 0.7044 0.2381; 0.7753 0.3863 0.2365; 0.9900 0.9963 0.2209", "O": "0.8553 0.0672 0.7581; 0.6488 0.5724 0.7576; 0.1568 0.4233 0.7192; 0.3195 0.9180 0.7165; 0.6561 0.2757 0.6855; 0.8415 0.7692 0.6852; 0.3418 0.6053 0.6449; 0.1486 0.1099 0.6439; 0.6927 0.9790 0.6099; 0.8056 0.4821 0.6093; 0.3461 0.3480 0.5763; 0.1553 0.8481 0.5761; 0.8467 0.1808 0.5337; 0.6529 0.6809 0.5336; 0.1933 0.5491 0.5000; 0.3060 0.0492 0.5000; 0.8464 0.9173 0.4664; 0.6526 0.4175 0.4663; 0.3439 0.7502 0.4239; 0.1531 0.2503 0.4236; 0.6935 0.1161 0.3907; 0.8065 0.6192 0.3901; 0.3504 0.4883 0.3561; 0.1573 0.9930 0.3551; 0.6574 0.8290 0.3147; 0.8428 0.3225 0.3145; 0.1794 0.6802 0.2835; 0.3421 0.1748 0.2808; 0.8500 0.0258 0.2424; 0.6435 0.5308 0.2419", "Al": "0.4913 0.5993 0.7022; 0.9947 0.1099 0.6995; 0.4988 0.2625 0.6328; 0.0043 0.7639 0.6303; 0.5014 0.6956 0.5878; 0.9988 0.2002 0.5877; 0.4996 0.3310 0.5225; 0.9995 0.8317 0.5222; 0.4998 0.7665 0.4777; 0.9997 0.2673 0.4775; 0.5004 0.3981 0.4123; 0.9978 0.9026 0.4122; 0.4948 0.8344 0.3697; 0.0003 0.3358 0.3672; 0.5042 0.4882 0.3005; 0.0075 0.9989 0.2978"}}, "notes_on_the_results": {"doubts": ["It lies on another cut of the crystal than the one that breaks the fewest bonds, on which it ended higher or left its phase. Like films may lie on either cut, and a difference between them can be mainly due to that.", "The bare film that its change counts from lies on another cut of the crystal, so that change includes rearranging the film from one cut to the other."]}, "run_times": ["a crystal's r²SCAN+rVV10 relaxation in VASP, with steps from PET-MAD (10 atoms): 409 s on 8 vCPUs (AMD EPYC).", "a search of the faces with the learned potential PET-MAD, 7 runs (40 to 58 atoms): 87 to 585 s each on 16 vCPUs (AMD EPYC, Intel Xeon).", "a film's r²SCAN+rVV10 relaxation in VASP, with steps from PET-MAD, 6 runs (40 to 58 atoms): 338 to 802 s each on 16 vCPUs (AMD EPYC, Intel Xeon).", "relaxations with the learned potential PET-MAD, 6 runs (40 to 58 atoms): 17 to 56 s each on 8 vCPUs (AMD EPYC).", "a film's single points in VASP, in r²SCAN+rVV10, r²SCAN, PBEsol and the LDA, with Bader's charges by critic2, 2 runs (40 to 58 atoms): 396 to 505 s each on 16 vCPUs (AMD EPYC).", "a film's one-shot HSE06 single point in VASP, after one in r²SCAN+rVV10 (58 atoms): 349 s on 32 vCPUs (AMD EPYC).", "a crystal's single points in VASP, in r²SCAN+rVV10, r²SCAN, PBEsol and the LDA, with Bader's charges by critic2, 2 runs (10 atoms): 185 to 245 s each on 8 vCPUs (AMD EPYC, Intel Xeon).", "a crystal's one-shot HSE06 single point in VASP, after one in r²SCAN+rVV10 (10 atoms): 186 s on 16 vCPUs (AMD EPYC).", "a crystal's one-shot HSE06 single point in VASP, after one in r²SCAN+rVV10 (10 atoms): 212 s on 8 vCPUs (AMD EPYC).", "a film's one-shot HSE06 single point in VASP, after one in r²SCAN+rVV10 (40 atoms): 819 s on 16 vCPUs (AMD EPYC).", "a molecule's r²SCAN+rVV10 relaxation in VASP, and its single points in the other functionals (3 atoms): 457 s on 16 vCPUs (AMD EPYC)."]}